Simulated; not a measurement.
{"formula": "Ti2AlC", "space_group": "R3m", "property": "optical response and colour of a metal", "method": {"name": "r²SCAN", "program": "dft", "known_error": "In our tests on 21 metals, its reflectance near 633 nm missed the measured one by 4 percentage points in the median, but by 19 to 28 in copper, TiN and AuAl₂, and in an earlier test by 38 in VN."}, "notes": ["The spectrum is that of independent particles, without local fields or spin–orbit coupling. The free electrons' damping isn't calculated, but taken as 0.1 eV. The transitions between bands are smeared by 0.1 eV, and their lifetimes, which would smooth peaks and dips, are left out.", "A reflectance is a flat surface's at normal incidence, and the colour is that of its mirror reflection in daylight. They and ε are means over polarisations. The film is free-standing and has that mean ε, and the sunlight is AM1.5G. The sphere is far smaller than the wavelength, and a value for a range is a mean over photon energy.", "The lowest plasmon is taken as the first energy at which ε₁ rises through zero with an ε₂ under 2, or under 5 if that zero is sharp. The strongest peak of energy loss can lie far higher. Over 8 eV ε₁ often grazes zero, so the plasmon can be many eV wide, and another zero could have counted. Its energy hasn't been tested against measurement."], "caution": "The crystal's structure or ground state is in some doubt; see the notes after the results.", "structure": {"cell": {"a": 3.049, "c": 20.66}, "sites": [["Ti", "3a", 0, 0, 0], ["Ti", "3a", 0, 0, 0.2224], ["Al", "3a", 0, 0, 0.4446], ["C", "3a", 0, 0, 0.6119]], "relaxed_in": "r²SCAN", "starting_structure": "a calculated one from the Alexandria database"}, "values": {"unscreened_plasma_energy_of_free_electrons_eV": 3.63, "least_unscreened_plasma_energy_over_polarisations_eV": 1.45, "polarisation_of_plasmon_and_onset": "across c", "lowest_plasmon_eV": 16.31, "interband_onset_eV": null, "reflectance_percent": {"450 nm": 43, "550 nm": 44, "633 nm": 45, "650 nm": 44}, "permittivity_at_633_nm": {"ε1": 5.6, "ε2": 16}, "interband_ε2": {"0.5 eV": 52, "0.75 eV": 35, "1 eV": 27, "1.25 eV": 20, "1.5 eV": 18, "2 eV": 16, "3 eV": 15, "5 eV": 12}, "colour_CIELAB": {"L*": 73, "a*": -1, "b*": 2, "C*": 2}, "sunlight_absorbed_by_an_opaque_piece_percent": 48, "daylight_through_a_10_nm_film_percent": 29, "width_of_hyperbolic_range_eV": 0.01, "absorption_of_a_small_sphere_in_water_um2_per_um3": {"400 to 700 nm": 13, "700 to 1350 nm": 6.7}, "mean_interband_ε2_from_800_to_2500_nm": 29}, "ground_state": {"method": "r²SCAN", "program": "dft", "energy_above_hull_meV_per_atom": 27, "magnetic_order": "none"}, "notes_on_the_results": {"notes": ["The free electrons' plasma energy is 3.63 eV (4.3 across c and 1.4 along c). The plasmon is given for light polarised across c, where the crystal conducts best. That polarisation's ε₁ first rises through zero at 1.66 eV, but with an ε₂ of 13 that is too damped to count as a plasmon. The lowest zero that is sharp, or has little loss, is the plasmon at 16.31 eV.", "Up to 8 eV, the mean ε₂ of the transitions between bands has local peaks of 52 at 0.5 eV, 18 at 4.4 eV and 12 at 6.2 eV. For light polarised across c, the ε₂ of the transitions between bands is already over 1 at 0.3 eV, the lowest energy that is looked at, so no onset is given. A clear window, in which it stays under 1 just above the plasmon, is looked for only where the plasmon lies under 5 eV.", "At 633 nm, by axis, ε is 5.4 + 12i across c and 6.1 + 25i along c. Depending on the polarisation, it reflects 40% across c and 54% along c, a contrast of 14 points.", "Between 0.5 and 5 eV, a small sphere of it in water absorbs with its most prominent peak at 4.00 eV, where its cross-section for each volume is 29 μm² per μm³ and ε is 2.0 + 12i for the polarisation that absorbs most. By 5 eV that cross-section has risen further, to 45. The sphere's plasmon needs ε₁ near −3.5 and a small ε₂.", "From 0.3 eV, the lowest energy that is looked at, to 1.66 eV, ε₁ is negative for one polarisation and positive for another, and that is the widest of several such stretches. But to count as hyperbolic it has to be larger in size than ε₂ in both, and no such range is 0.05 eV wide. Within that stretch it comes nearest at 0.30 eV, where ε is −111 + 98i across c and 42 + 25i along c.", "The remaining notes are on the crystal's structure and ground state.", "The crystal lies 27 meV per atom above another structure of this formula, one from the Materials Project in space group P6_3/mmc."]}, "run_times": {"this_property": ["r²SCAN single point with independent-particle optics (4 atoms, 1,323 k-points, 28 empty bands): 2.1 min on 4 vCPUs (AMD EPYC)."]}}